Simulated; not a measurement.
{"formula": "LaI2F", "space_group": "R3m", "property": "spin–orbit splittings at the band edges", "method": {"name": "r²SCAN with spin–orbit coupling", "program": "dft", "known_error": "In our tests on 11 semiconductors with no atom heavier than tellurium, r²SCAN's split-off energies were typically 5% under the measured ones (in Carrier and Wei, arXiv:cond-mat/0403409), while its gaps are usually too narrow, and its spin splittings have had only one test against measurement (Sakano et al., arXiv:1205.3005)."}, "notes": ["The bands, and so the gap, were made self-consistent with spin–orbit coupling, with no atom moved.", "The remaining notes are on the crystal's structure and ground state.", "The gap of a halide in r²SCAN+rVV10 is typically 25 to 35% too narrow, by our tests.", "With spin–orbit coupling a gap in r²SCAN+rVV10 is usually too narrow, so it needn't be nearer the real one than the gap without."], "values": {"r²SCAN_gap_without_the_coupling_eV": 3.01, "r²SCAN_gap_with_the_coupling_eV": 2.69, "valence_top_at": "Γ", "conduction_bottom_at": "Γ", "valence_spin_splitting_meV": 0, "valence_spin_splitting_coefficient_α_eV_Å": "under 0.05", "conduction_spin_splitting_meV": 0, "conduction_spin_splitting_coefficient_α_eV_Å": "under 0.05"}, "structure": {"cell": {"a": 4.279, "c": 23.621}, "sites": [["La", "3a", 0, 0, 0], ["I", "3a", 0, 0, 0.2391], ["I", "3a", 0, 0, 0.4276], ["F", "3a", 0, 0, 0.6667]], "relaxed_in": "r²SCAN+rVV10", "starting_structure": "a calculated one from the Alexandria database"}, "ground_state": {"method": "r²SCAN+rVV10", "program": "dft", "energy_above_hull_meV_per_atom": 0, "magnetic_order": "none"}, "notes_on_the_results": {"notes": ["Without the coupling, the valence edge at Γ has three levels within 137 meV. With it, the second pair of levels there lies 85 meV lower than the first, and the third 503 meV lower. The closest fit to one threefold level has a split-off energy of 446 meV. That doesn't count as a value, since without the coupling another level lies 422 meV lower, and the coupling here may be strong enough to mingle the two.", "Without the coupling, the conduction edge isn't a threefold level that lies clear of the other bands, so it gets no split-off energy.", "Spins at the valence edge: the band's two branches lie within 1 meV of each other. Near Γ they have no splitting that is linear in k, or one with a coefficient under 0.05 eV Å.", "Spins at the conduction edge: the band's two branches lie within 1 meV of each other. Near Γ they have no splitting that is linear in k, or one with a coefficient under 0.05 eV Å."]}, "run_times": {"this_property": ["r²SCAN single point, 2 runs (4 atoms): 5 s (81 k-points) and 7 s (392 k-points) on 4 vCPUs (Intel Xeon).", "r²SCAN single point with band energies, 2 runs (4 atoms, 81 k-points): 7 s (bands at 3 k-points) and 15 s (bands at 50 k-points) on 4 vCPUs (Intel Xeon).", "r²SCAN+SOC single point with band energies (4 atoms, 81 k-points, with a search for the band edges over many further k-points): 13 s on 16 vCPUs (Intel Xeon).", "Together these used 5.7 vCPU-minutes."]}}